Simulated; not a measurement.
{"formula": "MgNiPt6", "space_group": "P4/mmm", "property": "altermagnetism and spin splitting", "method": {"name": "r²SCAN", "program": "dft", "known_error": "Its classing of a given order agreed with a second analysis for all 137 antiferromagnets in our tests, so it is as sure as the calculated order and structure."}, "notes": ["The values leave out spin–orbit coupling.", "The remaining notes are on the crystal's structure and ground state.", "r²SCAN can give a metal moments that are too large, or that the real one lacks, and can choose the wrong order."], "caution": "The crystal's structure or ground state is in some doubt; see the notes after the results.", "structure": {"cell": {"a": 3.887, "c": 7.806}, "sites": [["Mg", "1a", 0, 0, 0], ["Ni", "1b", 0, 0, 0.5], ["Pt", "1c", 0.5, 0.5, 0], ["Pt", "1d", 0.5, 0.5, 0.5], ["Pt", "4i", 0, 0.5, 0.2558]], "relaxed_in": "r²SCAN", "starting_structure": "a calculated one from the Alexandria database"}, "values": {"is_altermagnet": false, "largest_spin_moment_within_a_sphere_μB": 1.03}, "ground_state": {"method": "r²SCAN", "program": "dft", "energy_above_hull_meV_per_atom": 16, "magnetic_order": "antiferromagnetic", "kind_of_order_is_decided_in_this_method": false}, "notes_on_the_results": {"notes": ["In the calculated order, spins are opposed in 3/4 of the Ni–Ni pairs at 3.89 Å and in half at 5.50 Å. The real crystal's pattern can be another.", "It isn't an altermagnet, since a translation takes one spin's atoms to the other's, which makes the two spins' bands the same at every k-point. None of the orders that were searched is one.", "The remaining notes are on the crystal's structure and ground state.", "The magnetic order is undecided, since the lowest states are too close to rank with confidence.", "In its magnetic order, a distortion strains the crystal by up to 0.4% and shifts atoms by up to 0.02 Å, which is averaged out in the structure that is given."]}}